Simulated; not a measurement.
{"formula": "Rb2PbO3", "space_group": "Pnma", "property": "electric field gradients and quadrupole couplings", "method": {"name": "r²SCAN", "program": "dft", "known_error": "In our tests on 74 crystals, 83 quadrupole couplings of various elements lay typically 10% from the measured ones, and within 25% four times in five, though small ones can be far off."}, "notes": ["The gradients are for atoms at rest. Vzz is the tensor's principal value of largest size. A coupling is the size of eQVzz/h, for the isotope's tabulated quadrupole moment Q (Stone, IAEA, INDC(NDS)-0833, 2021). A site's number counts its element's sites in the structure's order.", "Spin–orbit coupling is left out, which can move the gradients at and beside Pb. In our tests it moved some heavy elements' by next to nothing, and Bi's in Bi₂Se₃ by over half.", "We haven't compared a gradient at Pb with measurement, so the known error doesn't cover it.", "The remaining notes are on the crystal's structure and ground state.", "The gap in r²SCAN is typically 20 to 30% too narrow, by our tests."], "structure": {"cell": {"a": 6.061, "b": 10.911, "c": 7.392}, "sites": [["Rb", "8d", 0.2346, 0.087, 0.1076], ["Pb", "4c", 0.2657, 0.25, 0.6571], ["O", "4c", 0.3376, 0.25, 0.3885], ["O", "8d", 0.0068, 0.1201, 0.7289]], "relaxed_in": "r²SCAN", "starting_structure": "a measured one from the Crystallography Open Database"}, "values": {"sites": {"Rb": {"Vzz_1e21_V_per_m2": 3.99, "asymmetry": 0.1, "Vzz_axis": "at 55° to its shortest bond (to O)", "isotope": "87Rb", "quadrupole_coupling_size_MHz": 12.9, "highest_NQR_line_MHz": 6.46}, "Pb": {"Vzz_1e21_V_per_m2": -18.6, "asymmetry": 0.46}, "O1": {"Vzz_1e21_V_per_m2": 13.9, "asymmetry": 0.06, "isotope": "17O", "quadrupole_coupling_size_MHz": 8.63, "highest_NQR_line_MHz": 2.59}, "O2": {"Vzz_1e21_V_per_m2": -8.05, "asymmetry": 0.79, "isotope": "17O", "quadrupole_coupling_size_MHz": 4.98, "highest_NQR_line_MHz": 1.37}}}, "ground_state": {"method": "r²SCAN", "program": "dft", "energy_above_hull_meV_per_atom": 0, "magnetic_order": "none"}, "notes_on_the_results": {"notes": ["Among the atoms of Rb, Vzz lies along 4 different directions."]}, "run_times": {"this_property": ["r²SCAN single point with electric field gradients (24 atoms, 90 k-points): 10 s on 16 vCPUs (AMD EPYC)."]}}